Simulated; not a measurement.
{"formula": "C6H6N4O3Pb", "space_group": "P2_1/c", "property": "relaxed structure and formation energy", "method": {"name": "r²SCAN+rVV10", "program": "our DFT code", "known_error": "On molecular and organic crystals with hydrogen in our tests, none with a Hubbard U, it put 14 formation energies 0.1 eV per atom below their measured enthalpies, and made volumes 5% too small, on average. Its competing phases and elements may have used any of our builds. Put on one zero, their energies agreed within 0.13 meV per atom in nine of ten, but about one magnetic run in fifty ended in another state."}, "notes": ["The values with spin–orbit coupling rest on a further run, with no atom moved. All the others leave it out. In our tests on six compounds, our DFT code and VASP differed by 0.01 eV per atom on average in the coupling's effect on the formation energy.", "The hull is built from a list of measured and predicted phases of these elements, in the same method. Most of those were relaxed by a learned potential and then loosely by DFT, which in a few left the potential's cell as it was.", "Without spin–orbit coupling, which lowers free atoms of Tl, Pb, Bi and Po, the cohesive energy is too high.", "The formation energy leaves out zero-point energy, which matters with so much hydrogen.", "An organic compound can lie far above the hull and still keep, since its bonds change only over high barriers.", "The groups are judged by their atoms' distances, and leave out bonds to metals.", "A label such as C1 counts that element's sites, in the structure's order.", "The formation energy is relative to fcc Pb, graphite, O₂ molecules, N₂ molecules and H₂ molecules.", "Another structure of this formula may hold other molecules, as an isomer does, and then isn't a form of the same compound.", "r²SCAN makes azides too stable beside N₂. In our tests without dispersion, 11 metal azides all came out below their measured formation enthalpies (Gray and Waddington, 1956, Proc. R. Soc. Lond. A 235, 106), by 0.5 to 1.1 eV for each N₃ group. So an azide can seem stable though the real one would release energy by giving off N₂.", "The gap in r²SCAN+rVV10 is typically 20 to 30% too narrow, by our tests."], "structure": {"cell": {"a": 10.649, "b": 12.769, "c": 6.199, "beta": 105.76}, "sites": [["Pb", "4e", 0.045, 0.1213, 0.259], ["C", "4e", 0.2725, 0.2247, 0.7441], ["C", "4e", 0.3666, 0.6702, 0.5509], ["C", "4e", 0.4013, 0.1688, 0.796], ["C", "4e", 0.4117, 0.0664, 0.7264], ["C", "4e", 0.465, 0.522, 0.7306], ["C", "4e", 0.4853, 0.7213, 0.5913], ["O", "4e", 0.1265, 0.0183, 0.9578], ["O", "4e", 0.168, 0.1718, 0.6827], ["O", "4e", 0.2756, 0.1774, 0.2646], ["N", "4e", 0.0852, 0.6985, 0.659], ["N", "4e", 0.1019, 0.6342, 0.7996], ["N", "4e", 0.1182, 0.5698, 0.94], ["N", "4e", 0.3563, 0.5726, 0.6222], ["H", "4e", 0.1446, 0.0709, 0.8535], ["H", "4e", 0.2149, 0.5145, 0.5308], ["H", "4e", 0.2764, 0.7081, 0.4609], ["H", "4e", 0.3258, 0.0227, 0.6377], ["H", "4e", 0.4503, 0.0574, 0.2806], ["H", "4e", 0.4899, 0.6986, 0.0378]], "relaxed_in": "r²SCAN+rVV10", "before_relaxation": {"source": "a measured one from the Crystallography Open Database", "space_group": "P2_1/c", "cell": {"a": 10.815, "b": 12.963, "c": 6.342, "beta": 105.33}, "sites": [["Pb", "4e", 0.048, 0.1261, 0.2499], ["C", "4e", 0.2704, 0.2213, 0.7348], ["C", "4e", 0.37, 0.6743, 0.5646], ["C", "4e", 0.4002, 0.1687, 0.7866], ["C", "4e", 0.4122, 0.0679, 0.7244], ["C", "4e", 0.4634, 0.5251, 0.7264], ["C", "4e", 0.4876, 0.724, 0.6069], ["O", "4e", 0.1285, 0.0164, 0.9571], ["O", "4e", 0.1703, 0.1678, 0.6712], ["O", "4e", 0.2724, 0.1817, 0.2588], ["N", "4e", 0.0753, 0.7009, 0.656], ["N", "4e", 0.0977, 0.6366, 0.7967], ["N", "4e", 0.1192, 0.5729, 0.9349], ["N", "4e", 0.3575, 0.577, 0.6266], ["H", "4e", 0.146, 0.052, 0.858], ["H", "4e", 0.196, 0.508, 0.537], ["H", "4e", 0.2969, 0.7101, 0.4902], ["H", "4e", 0.3408, 0.0296, 0.6526], ["H", "4e", 0.4548, 0.043, 0.2659], ["H", "4e", 0.4927, 0.7076, 0.066]]}}, "values": {"formation_energy_eV_per_atom": -0.316, "energy_above_hull_meV_per_atom": 230, "cohesive_energy_eV_per_atom": 4.87, "band_gap_eV": 2.34, "gap_is_direct": false, "least_direct_gap_eV": 2.36, "density_g_per_cm3": 3.19, "volume_Å3_per_atom": 10.14, "magnetic_order": "none", "formation_energy_with_spin_orbit_eV_per_atom": -0.298, "band_gap_with_spin_orbit_eV": 2.31, "least_direct_gap_with_spin_orbit_eV": 2.33, "covalent_groups_of_non_metals_per_formula_unit": {"C6H4NO2": 1, "H2O": 1, "N3": 1}, "dimensions_of_bonding": 2, "is_polar": false, "nearest_neighbours_Å": {"O–H": 0.99, "C–H": 1.08, "N–N": 1.18, "C–O": 1.26, "C–N": 1.34, "C–C": 1.38, "Pb–O": 2.55}, "neighbours": {"Pb": "5 O (4 at 2.55 to 2.68 and 1 at 3.04 Å) and 4 N at 2.71 to 2.95 Å [2 more N at 3.31 to 3.39 Å]", "C1": "2 O at 1.26 and 1.27 Å (124° apart) and 1 C at 1.50 Å", "C2 and C5": "1 H at 1.08 to 1.09 Å, 1 N at 1.34 Å and 1 C at 1.38 to 1.39 Å (N–C–C 122 to 123°)", "C3": "3 C (2 at 1.39 and 1 at 1.50 Å)", "C4 and C6": "1 H at 1.08 Å and 2 C at 1.38 to 1.39 Å (C–C–C 118 to 119°)", "O1": "2 H at 0.99 and 1.02 Å (104° apart) and 2 Pb at 2.62 and 2.64 Å (Pb–O–Pb 113°)", "O2": "1 C at 1.27 Å and 2 Pb at 2.68 and 3.04 Å", "O3": "1 C at 1.26 Å and 1 Pb at 2.55 Å (C–O–Pb 106°)", "N1 and N3": "1 N at 1.18 Å and 2 Pb at 2.71 to 2.95 Å", "N2": "2 N at 1.18 Å (180° apart)", "N4": "2 C at 1.34 Å (119° apart)", "H1": "1 O at 0.99 Å, facing 1 O at 1.73 Å (O–H···O 174°)", "H2": "1 O at 1.02 Å, facing 1 N at 1.64 Å (O–H···N 174°)", "H3, H4, H5 and H6": "1 C at 1.08 to 1.09 Å"}, "shortest_distances_of_other_pairs_Å": {"Pb–C": 3.14}, "lowest_mixture_of_other_formulas": [{"formula": "C3H6N6", "space_group": "P2_1/c", "share_of_atoms": 0.375, "formation_energy_eV_per_atom": -0.23}, {"formula": "NH4CH2O2N", "space_group": "Ibam", "share_of_atoms": 0.275, "formation_energy_eV_per_atom": -0.731, "structure_is_from": "the Materials Project"}, {"formula": "Pb2O(CO3)", "space_group": "P2_12_12_1", "share_of_atoms": 0.175, "formation_energy_eV_per_atom": -1.475, "structure_is_from": "the Materials Project"}, {"formula": "C", "share_of_atoms": 0.175}], "energy_above_that_mixture_meV_per_atom": 230}, "measured": ["Measured at 298 K: a = 10.815 Å, b = 12.963 Å, c = 6.342 Å and β = 105.33° (Huang et al., Acta Crystallographica C, 2008; COD 2016846). The relaxed volume is 5.4% smaller. In the measured cell, the relaxed fractional coordinates put every atom but H within 0.11 Å of its measured place, and every H within 0.25 Å. A measured place of H is often rough, above all where it was found with X-rays, which hardly see H and put it too near the atom that it is bonded to.", "Measured: volume 10.72 Å³/atom (298 K, diffraction)."], "notes_on_the_results": {"notes": ["DFT reaches this structure both by itself and after a learned potential has taken the relaxation's first steps. No distortion of lower symmetry was looked for, except any that an order of spins or orbitals brings, so the crystal may be unstable against one.", "Its volume ends 5% smaller than in the measured structure from which it began. The calculation leaves out thermal and zero-point expansion.", "Through its 5 O and 4 N, Pb shares edges with 4 Pb. That count leaves out C.", "The strongest bonds, judged by their lengths, form layers, and the shortest contact between those is N–H at 1.64 Å. Between atoms other than H it is O–N at 2.65 Å.", "Another structure of this formula, a measured one (COD 7212000) in space group P-1, lies 6 meV per atom above the crystal.", "No moments survive from a start with parallel spins.", "The band gap is indirect, from the zone-boundary point k = (0.5, 0, 0) to a point near k = (0.1, 0, 0.16). At their nearest, the two edges' k-points lie 0.26 Å⁻¹ apart. The least direct gap lies at a point near k = (0.29, 0, 0.07). Here k is in the reciprocal axes of the conventional cell."]}, "run_times": {"relaxation_and_ground_state": ["The learned potential PET-MAD, first guess at the structure, which DFT may not use (80 atoms): 23 s on 4 vCPUs (Intel Xeon).", "Our DFT code, r²SCAN+rVV10 single point, 3 runs (80 atoms, 12 k-points): from 13 s to 21 s (both of those: spin-polarised) on 16 vCPUs (AMD EPYC), summing to 47 s.", "Our DFT code, r²SCAN+rVV10 relaxation, 3 runs (80 atoms): from 23 s (48 k-points, 2 steps) to 44 s (12 k-points, 13 steps) on 16 vCPUs (AMD EPYC), summing to 93 s.", "Our DFT code, r²SCAN+rVV10 single point with band energies, 3 runs (80 atoms, 12 k-points): from 13 s (bands at 10 k-points) to 25 s (bands at 49 k-points) on 16 vCPUs (AMD EPYC), summing to 59 s.", "Our DFT code, r²SCAN+rVV10+SOC single point with band energies (80 atoms, 12 k-points, bands at 16 k-points): 50 s on 16 vCPUs (AMD EPYC).", "Together these used 68 vCPU-minutes."]}}